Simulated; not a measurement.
{"series": "Reductive elimination of H–Cl from MHCl, in the gas", "what_changes": "the central atom, M", "about": "These values are gathered from the members' own records, and the series may have further members that aren't given here. A pair of members is compared in the methods that have both. The methods disagree on it if two put it in opposite orders, each by more than any stated margin, and it's otherwise too close to tell if one is within that margin. Signs are counted likewise. A percentage is null where the mean size is within the margin. Agreement between methods doesn't show that they're right.", "quantities": [{"quantity": "the reaction's enthalpy at 298 K, in kJ/mol", "methods_and_checks": ["Single points, in Gaussian bases, on PBE0-D3(BJ) structures, with shared vibrational and spin–orbit terms. CCSD(T) is in a triple-zeta basis, with MP2's correction to quadruple zeta. A member may never have been made. The check that follows covers only the members that are marked as within it. On 16 measured enthalpies of reductive elimination (of H2, CH4, SiH4 or a halogen, mostly from groups 13 and 14), ωB97M-V is off by a mean of 11 kJ/mol (3.7%), and passes the marks that were set beforehand."], "members": [{"member": "CoHCl", "note": "CCSD(T) is unsure for the saddle, whose T1 diagnostic is 0.053.", "ωB97M-V": 182.5, "PBE0-D3(BJ)": 198.4, "r²SCAN-D4": 217.9, "ωB97M(2)": 187.3, "CCSD(T)": 183.3}, {"member": "NiHCl", "note": "The methods disagree on the spin of Ni: the broken-symmetry singlet (a mixture of spins, with ⟨S²⟩ = 1.00 in ωB97M-V) is lower in ωB97M(2). Every value is for the triplet. CCSD(T) is unsure for NiHCl, whose T1 diagnostic is 0.043. Its own record has more doubts.", "ωB97M-V": 170.0, "PBE0-D3(BJ)": 174.8, "r²SCAN-D4": 206.3, "ωB97M(2)": 182.1, "CCSD(T)": 170.8}, {"member": "ZnHCl", "note": "The DFT code warned of the saddle in ωB97M-V (changed spin), so that method's value is less sure. Its own record has more doubts.", "ωB97M-V": 116.7, "PBE0-D3(BJ)": 117.5, "r²SCAN-D4": 135.3, "ωB97M(2)": 117.0, "CCSD(T)": 117.4}, {"member": "SeHCl", "ωB97M-V": 128.0, "PBE0-D3(BJ)": 140.6, "r²SCAN-D4": 140.1, "ωB97M(2)": 132.0, "CCSD(T)": 123.3}, {"member": "TeHCl", "note": "Te has a degenerate ground state, whose spin–orbit lowering (about 27 kJ/mol to first order) is treated only roughly, and may be missed in part or wholly. Every method shares that error. Its own record has more doubts.", "ωB97M-V": 85.9, "PBE0-D3(BJ)": 97.6, "r²SCAN-D4": 93.6, "ωB97M(2)": 90.0, "CCSD(T)": 83.4}], "agreement": {"margin": 4.0, "all methods": {"on_each_member's_sign": {"agree": 5, "disagree": 0}, "on_each_pair's_order": {"agree": 10, "disagree": 0}}, "PBE0-D3(BJ) against ωB97M-V": {"on_each_member's_sign": {"agree": 5, "disagree": 0}, "on_each_pair's_order": {"agree": 10, "disagree": 0}, "mean_difference": 9.16, "mean_absolute_difference_as_percent_of_the_mean_size": 6.7, "mean_absolute_difference_in_changes_between_members_as_percent_of_their_mean_size": 15.4}, "r²SCAN-D4 against ωB97M-V": {"on_each_member's_sign": {"agree": 5, "disagree": 0}, "on_each_pair's_order": {"agree": 10, "disagree": 0}, "mean_difference": 22.0, "mean_absolute_difference_as_percent_of_the_mean_size": 16.1, "mean_absolute_difference_in_changes_between_members_as_percent_of_their_mean_size": 32.7}, "ωB97M(2) against ωB97M-V": {"on_each_member's_sign": {"agree": 5, "disagree": 0}, "on_each_pair's_order": {"agree": 10, "disagree": 0}, "mean_difference": 5.06, "mean_absolute_difference_as_percent_of_the_mean_size": 3.7, "mean_absolute_difference_in_changes_between_members_as_percent_of_their_mean_size": 9.9}, "CCSD(T) against ωB97M-V": {"on_each_member's_sign": {"agree": 5, "disagree": 0}, "on_each_pair's_order": {"agree": 10, "disagree": 0}, "mean_difference": -0.98, "mean_absolute_difference_as_percent_of_the_mean_size": 1.4, "mean_absolute_difference_in_changes_between_members_as_percent_of_their_mean_size": 5.8}}}, {"quantity": "the saddle point's enthalpy over the separate reactants at 298 K, in kJ/mol", "methods_and_checks": ["Single points, in Gaussian bases, on PBE0-D3(BJ) structures, with shared vibrational and spin–orbit terms. CCSD(T) is in a triple-zeta basis, with MP2's correction to quadruple zeta. A member may never have been made. The check that follows covers only the members that are marked as within it. A check on 9 measured activation energies (of β-hydride elimination from alkyls of B, Al and Ga, and of the decay of SiH4, Si2H6 and GeH4) missed its marks, as only 5 gave a saddle in PBE0. With ωB97M-V added for such saddles, 9 of the same cases give one, and ωB97M-V is off by a mean of 10 kJ/mol (6.3%), and most on Si2H6, whose saddle lies under its products. Its changes between like molecules are 83% off, and too few are clear for a verdict."], "members": [{"member": "CoHCl", "note": "CCSD(T) is unsure for the saddle, whose T1 diagnostic is 0.053.", "ωB97M-V": 223.7, "PBE0-D3(BJ)": 202.2, "r²SCAN-D4": 193.4, "ωB97M(2)": 221.6, "CCSD(T)": 226.4}, {"member": "NiHCl", "note": "The methods disagree on the spin of Ni: the broken-symmetry singlet (a mixture of spins, with ⟨S²⟩ = 1.00 in ωB97M-V) is lower in ωB97M(2). Every value is for the triplet. CCSD(T) is unsure for NiHCl, whose T1 diagnostic is 0.043. CCSD(T) is unsure for the saddle, whose T1 diagnostic is 0.045. The DFT code warned of the saddle in CCSD(T) (reference not lowest), so that method's value is less sure. Its own record has more doubts.", "ωB97M-V": 179.8, "PBE0-D3(BJ)": 156.7, "r²SCAN-D4": 156.1, "ωB97M(2)": 148.7, "CCSD(T)": 166.0}, {"member": "ZnHCl", "note": "The DFT code warned of the saddle in ωB97M-V (changed spin), so that method's value is less sure. The DFT code warned of the saddle in ωB97M(2) (changed spin), so that method's value is less sure. The DFT code warned of the saddle in r²SCAN-D4 (changed spin), so that method's value is less sure.", "ωB97M-V": 292.2, "PBE0-D3(BJ)": 272.4, "r²SCAN-D4": 268.9, "ωB97M(2)": 298.0, "CCSD(T)": 280.3}, {"member": "SeHCl", "note": "PBE0-D3(BJ) gave no saddle here that could be followed down to both sides, so for this barrier the structures and vibrations of the saddle and the reactants are ωB97M-V's. The saddle is a singlet, and leads to products of that spin or to their complex. Reaching the triplet product needs a change of spin, and a saddle in that spin may lie lower.", "ωB97M-V": 194.7, "PBE0-D3(BJ)": 195.8, "r²SCAN-D4": 193.4, "ωB97M(2)": 196.5, "CCSD(T)": 194.9}, {"member": "TeHCl", "note": "The saddle is a singlet, and leads to products of that spin or to their complex. Reaching the triplet product needs a change of spin, and a saddle in that spin may lie lower. Te has a degenerate ground state, whose spin–orbit lowering (about 27 kJ/mol to first order) is treated only roughly, and may be missed in part or wholly. Every method shares that error. In ωB97M-V, the saddle is a mixture of spins (⟨S²⟩ is 0.16, against 0.00 for a pure singlet), and its energy isn't corrected for that.", "ωB97M-V": 163.1, "PBE0-D3(BJ)": 154.9, "r²SCAN-D4": 146.7, "ωB97M(2)": 166.1, "CCSD(T)": 159.6}], "agreement": {"margin": 4.0, "all methods": {"on_each_member's_sign": {"agree": 5, "disagree": 0}, "on_each_pair's_order": {"agree": 8, "disagree": 1, "too_close_to_tell": 1}}, "PBE0-D3(BJ) against ωB97M-V": {"on_each_member's_sign": {"agree": 5, "disagree": 0}, "on_each_pair's_order": {"agree": 9, "disagree": 0, "too_close_to_tell": 1}, "mean_difference": -14.3, "mean_absolute_difference_as_percent_of_the_mean_size": 7.0, "mean_absolute_difference_in_changes_between_members_as_percent_of_their_mean_size": 20.4}, "r²SCAN-D4 against ωB97M-V": {"on_each_member's_sign": {"agree": 5, "disagree": 0}, "on_each_pair's_order": {"agree": 9, "disagree": 0, "too_close_to_tell": 1}, "mean_difference": -19.0, "mean_absolute_difference_as_percent_of_the_mean_size": 9.0, "mean_absolute_difference_in_changes_between_members_as_percent_of_their_mean_size": 21.6}, "ωB97M(2) against ωB97M-V": {"on_each_member's_sign": {"agree": 5, "disagree": 0}, "on_each_pair's_order": {"agree": 9, "disagree": 1}, "mean_difference": -4.52, "mean_absolute_difference_as_percent_of_the_mean_size": 4.2, "mean_absolute_difference_in_changes_between_members_as_percent_of_their_mean_size": 26.1}, "CCSD(T) against ωB97M-V": {"on_each_member's_sign": {"agree": 5, "disagree": 0}, "on_each_pair's_order": {"agree": 10, "disagree": 0}, "mean_difference": -5.26, "mean_absolute_difference_as_percent_of_the_mean_size": 3.0, "mean_absolute_difference_in_changes_between_members_as_percent_of_their_mean_size": 14.9}}}]}